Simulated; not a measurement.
{"formula": "NaPb2LaCl8", "space_group": "P2/m", "property": "relaxed structure and formation energy", "method": {"name": "r²SCAN+rVV10", "program": "dft"}, "notes": ["A learned potential took the relaxation's first steps, and DFT finished it. No distortion of lower symmetry was looked for, except any that an order of spins or orbitals brings, so the crystal may be unstable against one.", "The values with spin–orbit coupling rest on a further run, with no atom moved. All the others leave it out. In our tests on four compounds of Pb, formation energies lay 0.12 eV per atom below measured enthalpies on average without the coupling, and 0.03 below with it.", "The hull is built from a list of measured and predicted phases of these elements, in the same method. Most of those were relaxed by a learned potential and then loosely by DFT, which in a few left the potential's cell as it was.", "Without spin–orbit coupling, which lowers free atoms of Tl, Pb, Bi and Po, the cohesive energy is too high.", "A label such as Cl1 counts that element's sites, in the structure's order.", "The formation energy is relative to bcc Na, fcc Pb, double hcp La and Cl₂ molecules.", "Our list of phases has no other structure of this formula, so none was compared.", "Without spin–orbit coupling, the gap in r²SCAN+rVV10 of a halide of Tl or Pb is typically about 10% too narrow.", "With spin–orbit coupling a gap in r²SCAN+rVV10 is usually too narrow, so it needn't be nearer the real one than the gap without."], "values": {"formation_energy_eV_per_atom": -1.959, "energy_above_hull_meV_per_atom": 93, "cohesive_energy_eV_per_atom": 3.8, "band_gap_eV": 3.97, "gap_is_direct": true, "least_direct_gap_eV": 3.97, "density_g_per_cm3": 3.9, "volume_Å3_per_atom": 30.49, "magnetic_order": "none", "formation_energy_with_spin_orbit_eV_per_atom": -1.906, "band_gap_with_spin_orbit_eV": 3.33, "least_direct_gap_with_spin_orbit_eV": 3.33, "dimensions_of_bonding": 3, "is_polar": false, "nearest_neighbours_Å": {"Na–Cl": 2.78, "La–Cl": 2.79, "Pb–Cl": 2.8}, "neighbours": {"Na": "6 Cl (2 at 2.78 and 4 at 2.83 Å) [NaCl₆ octahedron, angles 80 to 100°]", "Pb": "6 Cl (2 at 2.80, 2 at 2.89 and 2 at 2.98 Å) [PbCl₆ octahedron, angles 81 to 96°]", "La": "6 Cl (4 at 2.79 and 2 at 2.80 Å) [LaCl₆ octahedron, angles 81 to 99°]", "Cl1": "1 Na at 2.78 Å and 2 Pb at 2.80 Å", "Cl2": "1 La at 2.80 Å and 2 Pb at 2.98 Å", "Cl3": "1 La at 2.79 Å, 1 Na at 2.83 Å and 1 Pb at 2.89 Å"}, "lowest_mixture_of_other_formulas": [{"formula": "NaPbLaCl6", "space_group": "P3", "share_of_atoms": 0.75, "formation_energy_eV_per_atom": -2.248, "structure_is_from": "our own calculations"}, {"formula": "PbCl2", "space_group": "Pnma", "share_of_atoms": 0.25, "formation_energy_eV_per_atom": -1.464, "structure_is_from": "the Materials Project"}], "energy_above_that_mixture_meV_per_atom": 93}, "structure": {"cell": {"a": 6.457, "b": 8.612, "c": 6.579, "beta": 90.08}, "sites": [["Na", "1a", 0, 0, 0], ["Pb", "2l", 0.5, 0.237, 0.5], ["La", "1b", 0, 0.5, 0], ["Cl", "2m", 0.2508, 0, 0.656], ["Cl", "2n", 0.2398, 0.5, 0.6465], ["Cl", "4o", 0.2412, 0.253, 0.1414]], "relaxed_in": "r²SCAN+rVV10", "before_relaxation": {"source": "a calculated one from the Alexandria database", "space_group": "P2/m", "cell": {"a": 6.59, "b": 8.76, "c": 6.806, "beta": 90.51}, "sites": [["Na", "1a", 0, 0, 0], ["Pb", "2l", 0.5, 0.2386, 0.5], ["La", "1b", 0, 0.5, 0], ["Cl", "2m", 0.2743, 0, 0.6699], ["Cl", "2n", 0.2584, 0.5, 0.6736], ["Cl", "4o", 0.2223, 0.257, 0.1613]]}}, "notes_on_the_results": {"notes": ["Through its 6 Cl, Na shares edges with 2 La, and corners with 8 Pb. Through its 6 Cl, Pb shares edges with 2 Pb, and corners with 4 Na and 4 La. Through its 6 Cl, La shares edges with 2 Na, and corners with 8 Pb.", "No moments survive from a start with parallel spins.", "The band gap is direct, at the zone-boundary point k = (0.5, 0, 0). The conduction bands are as low at a point near k = (0.32, 0, −0.03), to within 0.01 eV. Here k is in the reciprocal axes of the conventional cell."], "on_the_method": {"known_error": "On compounds with a large volume per atom in our tests, it missed measured formation enthalpies by 0.06 eV per atom and volumes by 1.7% on average. Its competing phases and elements may have used any of our builds. Put on one zero, their energies agreed within 0.13 meV per atom in nine of ten, but about one magnetic run in fifty ended in another state."}}, "run_times": {"relaxation_and_ground_state": ["The learned potential PET-MAD, first guess at the structure, which DFT may not use (12 atoms): 11 s on 4 vCPUs (AMD EPYC).", "r²SCAN+rVV10 single point, 2 runs (12 atoms): 12 s (3×3×3 k-mesh) and 20 s (36 k-points, spin-polarised) on 4 vCPUs (Intel Xeon).", "r²SCAN+rVV10 single point (12 atoms, 96 k-points): 5 s on 16 vCPUs (AMD EPYC).", "r²SCAN+rVV10 relaxation (12 atoms, 36 k-points, 6 steps): 6 s on 16 vCPUs (AMD EPYC).", "r²SCAN+rVV10 single point with band energies (12 atoms, 36 k-points, bands at 88 k-points): 6 s on 16 vCPUs (AMD EPYC).", "r²SCAN+rVV10 single point with band energies, 2 runs (12 atoms, 36 k-points): 18 s (bands at 17 k-points) and 21 s (bands at 20 k-points) on 4 vCPUs (Intel Xeon).", "r²SCAN+rVV10+SOC single point with band energies, 2 runs (12 atoms, 3×3×3 k-mesh): 7 s (with a search for the band edges over many further k-points) and 13 s (bands at 13 k-points) on 16 vCPUs (AMD EPYC).", "Together these used 15 vCPU-minutes."]}}